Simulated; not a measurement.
{"formula": "K2FeGe3Se8", "space_group": "P2_1", "property": "relaxed structure and ground state", "method": {"name": "LAK", "program": "VASP 6.6.1", "in_general": "The crystal is relaxed with density functional theory in VASP, a plane-wave PAW code, using LAK, a meta-GGA functional, with spin. DFT starts from a learned potential's guess (PET-MAD or PET-OMat) where that lies near the starting structure, and from the starting structure too where the guess goes far. A few collinear magnetic orders are tried wherever a moment survives, and the relaxation keeps the starting symmetry unless such an order lowers it. All this is at 0 K, for perfectly ordered crystals, without zero-point energy, spin–orbit coupling, a Hubbard U or long-range dispersion forces. VASP gives the energies, forces and stresses, and our own optimiser moves the atoms and the cell, with the stress corrected for the finite cutoff."}, "structure": {"cell": {"a": 7.595, "b": 12.557, "c": 18.015, "beta": 97.69}, "sites": [["K", "2a", 0.2318, 0, 0.0787], ["K", "2a", 0.2421, 0.6211, 0.5701], ["K", "2a", 0.2488, 0.6678, 0.2053], ["K", "2a", 0.233, 0.9647, 0.6982], ["Fe", "2a", 0.0114, 0.3188, 0.0882], ["Fe", "2a", 0.4437, 0.8156, 0.3896], ["Ge", "2a", 0.0528, 0.2917, 0.5962], ["Ge", "2a", 0.2513, 0.2759, 0.9248], ["Ge", "2a", 0.2769, 0.246, 0.2634], ["Ge", "2a", 0.2725, 0.3534, 0.4266], ["Ge", "2a", 0.3197, 0.3841, 0.7688], ["Ge", "2a", 0.4843, 0.8416, 0.8926], ["Se", "2a", 0.0086, 0.877, 0.528], ["Se", "2a", 0.0418, 0.1734, 0.1831], ["Se", "2a", 0.0329, 0.7434, 0.0419], ["Se", "2a", 0.0718, 0.4441, 0.6816], ["Se", "2a", 0.1983, 0.6863, 0.3902], ["Se", "2a", 0.2252, 0.9461, 0.8926], ["Se", "2a", 0.2271, 0.4283, 0.3016], ["Se", "2a", 0.2578, 0.4479, 0.0972], ["Se", "2a", 0.2771, 0.1998, 0.8031], ["Se", "2a", 0.2992, 0.459, 0.8907], ["Se", "2a", 0.3093, 0.171, 0.3882], ["Se", "2a", 0.3117, 0.1864, 0.6017], ["Se", "2a", 0.3988, 0.9151, 0.2673], ["Se", "2a", 0.4341, 0.7347, 0.7764], ["Se", "2a", 0.4872, 0.9353, 0.5012], ["Se", "2a", 0.4916, 0.2044, 0.0102]], "relaxed_in": "LAK", "starting_structure": "a calculated one from the Materials Project", "before_relaxation": {"space_group": "P2_1", "cell": {"a": 7.582, "b": 12.625, "c": 17.846, "beta": 95.96}, "sites": [["K", "2a", 0.2229, 0, 0.0796], ["K", "2a", 0.2371, 0.6272, 0.5769], ["K", "2a", 0.2416, 0.6771, 0.2055], ["K", "2a", 0.258, 0.961, 0.6949], ["Fe", "2a", 0.0072, 0.3177, 0.0915], ["Fe", "2a", 0.4475, 0.8212, 0.3933], ["Ge", "2a", 0.0466, 0.2978, 0.5969], ["Ge", "2a", 0.2521, 0.2724, 0.9267], ["Ge", "2a", 0.2663, 0.2475, 0.2649], ["Ge", "2a", 0.2718, 0.3609, 0.4273], ["Ge", "2a", 0.3112, 0.3852, 0.7688], ["Ge", "2a", 0.4876, 0.8374, 0.8935], ["Se", "2a", 0.0084, 0.8927, 0.5247], ["Se", "2a", 0.0278, 0.1772, 0.1863], ["Se", "2a", 0.0289, 0.7333, 0.034], ["Se", "2a", 0.0569, 0.4449, 0.6875], ["Se", "2a", 0.2132, 0.6924, 0.3937], ["Se", "2a", 0.2235, 0.943, 0.8922], ["Se", "2a", 0.2246, 0.4322, 0.2998], ["Se", "2a", 0.2452, 0.4403, 0.0973], ["Se", "2a", 0.2774, 0.1991, 0.8014], ["Se", "2a", 0.2897, 0.4571, 0.894], ["Se", "2a", 0.2993, 0.1762, 0.3925], ["Se", "2a", 0.3161, 0.1976, 0.6], ["Se", "2a", 0.4106, 0.922, 0.2736], ["Se", "2a", 0.4441, 0.7281, 0.7779], ["Se", "2a", 0.4829, 0.9402, 0.5033], ["Se", "2a", 0.4987, 0.2022, 0.0069]]}}, "values": {"volume_Å3_per_atom": 30.4, "density_g_per_cm3": 3.84, "formation_energy_eV_per_atom": -0.646, "band_gap_eV": 0.7, "least_direct_gap_eV": 1.04, "magnetic_order": "ferrimagnetic", "net_spin_moment_μB_per_formula_unit": 0.0, "largest_atomic_spin_moment_μB": 3.44}, "notes_on_the_results": {"notes": ["Relaxed K₂FeGe₃Se₈: space group P2_1, 56 atoms in the primitive cell, 30.40 Å³ per atom, 3.84 g/cm³", "Neighbours: K1 has 8 Se (6 at 3.33 to 3.62 and 2 at 4.11 to 4.17 Å) and 1 Fe at 4.02 Å [2 more Se at 4.49 to 4.60 Å]. K2 has 7 Se at 3.32 to 4.07 Å [1 more Se at 4.40 Å]. K3 has 7 Se at 3.31 to 4.00 Å and 1 Fe at 3.92 Å [2 more Se at 4.49 to 4.61 Å]. K4 has 7 Se (6 at 3.38 to 3.52 and 1 at 4.13 Å) and 1 Ge at 4.06 Å [1 more Se at 4.28 Å]. Fe1 and Fe2 have 4 Se at 2.45 to 2.52 Å [FeSe₄ tetrahedron, angles 97 to 116°]. Ge1, Ge2, Ge3, Ge4, Ge5 and Ge6 have 4 Se at 2.33 to 2.47 Å [GeSe₄ tetrahedron, angles 96 to 118°]. Se1 and Se9 have 2 Ge at 2.40 to 2.47 Å (83 to 101° apart) and 3 K at 3.48 to 4.00 Å. Se2, Se8, Se12 and Se15 have 1 Ge at 2.33 to 2.36 Å, 1 Fe at 2.45 to 2.50 Å (Ge–Se–Fe 98 to 105°) and 1 K at 3.33 to 3.47 Å. Se3 has 1 Ge at 2.35 Å, 1 Fe at 2.51 Å (Ge–Se–Fe 99°) and 3 K (1 at 3.31, 1 at 3.58 and 1 at 4.11 Å). Se4, Se10, Se11 and Se16 have 2 Ge at 2.40 to 2.45 Å (84 to 100° apart) and 1 K at 3.37 to 3.57 Å. Se5, Se6 and Se13 have 1 Ge at 2.35 to 2.37 Å, 1 Fe at 2.46 to 2.52 Å (Ge–Se–Fe 98 to 105°) and 2 K at 3.32 to 3.62 Å. Se7 has 2 Ge at 2.42 and 2.43 Å (84° apart) and 3 K (1 at 3.49, 1 at 3.52 and 1 at 4.13 Å). Se14 has 2 Ge at 2.40 and 2.47 Å (100° apart) and 2 K at 3.48 and 4.07 Å. The shortest Ge–Ge distance is 3.23 Å and Fe–Ge 3.63 Å.", "DFT ends in this structure from the starting structure.", "Formation energy: −0.646 eV per atom, from bcc K (space group Im-3m), ferromagnetic bcc Fe (space group Im-3m), Ge (space group Fd-3m) and trigonal Se (space group P3_121).", "Magnetism: undecided, since a doubled cell would be over our limit of 80 atoms, and so spins that are one cell apart couldn't be opposed, as in Fe–Fe pairs at 7.59 Å. The results here are for the lowest order that was found without doubling the cell, which is ferrimagnetic, with no net moment. Its opposed Fe moments are equal, as in an antiferromagnet, and it counts as ferrimagnetic only because no symmetry relates their sites. Spins are parallel out to 7.59 Å, and opposed in all of the Fe1–Fe2 pairs at 8.63 Å and in all at 8.68 Å. The moments within atomic spheres, whose radii are about 0.4 of each atom's shortest bond and so grow with it, are Fe1 3.44, Fe2 −3.44, Se2 0.04, Se3 0.04, Se5 −0.04, Se6 0.04, Se8 0.05, Se12 −0.06, Se13 −0.04, Se15 −0.04 μB.", "This is the lowest state found from five collinear starts. On the structure relaxed from parallel spins, rougher runs with fewer k-points give the states these energies in meV per Fe, by the share of pairs that are opposed: this order (none of Fe1–Fe1 at 7.03 Å and all of Fe1–Fe2 at 8.63 Å), −1.2; all of Fe1–Fe1 at 7.03 Å and all of Fe1–Fe2 at 8.63 Å, −1.1; all of Fe1–Fe1 at 7.03 Å and none of Fe1–Fe2 at 8.63 Å, −1.1; parallel, 0. With the full k-points, and relaxed only where that promised a gain, this state lies 1.2 meV per Fe below parallel spins. Relaxing this order promised next to no gain, so its structure is the one to which the parallel start relaxed. The list leaves out the state without moments, which lies at +2945.", "Band gap (LAK): 0.70 eV, from the top of the valence bands at the zone-boundary point k = (0.5, 0, −0.5) in the spin of the negative moments to the bottom of the conduction bands at Γ in the other. The least direct gap within one spin is 1.04 eV, at a point near k = (0.48, 0.27, −0.02). Here k is in the reciprocal axes of the conventional cell."]}, "run_times": {"this_calculation": ["The learned potential PET-OMat, first guess at the structure, which DFT may not use (56 atoms): 21 s on 4 vCPUs (AMD EPYC).", "VASP, LAK single point, 7 runs (56 atoms, light settings): from 28 min (4 k-points, spin-polarised) to 56 min (6 k-points) on 16 vCPUs, summing to 4.7 h.", "VASP, LAK single point, 5 runs (56 atoms, 16 k-points, spin-polarised): 63 min to 1.9 h each on 32 vCPUs, summing to 7.0 h.", "The learned potential PET-OMat, finite-difference Hessian to precondition DFT's relaxation, 3 runs (56 atoms): 28 to 36 s each on 4 vCPUs, summing to 98 s.", "VASP, LAK relaxation, unfinished (56 atoms, 8 k-points, spin-polarised): 10 h on 32 vCPUs (Intel Xeon).", "VASP, LAK relaxation, 2 runs (56 atoms, spin-polarised): 3.3 h (4 k-points, 13 steps) and 3.8 h (6 k-points, 10 steps) on 32 vCPUs.", "VASP, LAK single point with band energies (56 atoms, 16 k-points, bands at 108 k-points, spin-polarised): 5.7 h on 32 vCPUs (Intel Xeon).", "Together these used 1029 vCPU-hours."]}}